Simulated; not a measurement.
{"formula": "Na2Cu2ZrSe4", "space_group": "C2/m", "property": "band gap", "method": {"name": "HSE06, without phonons or spin–orbit coupling, but for the values that name the coupling", "program": "dft", "known_error": "In our tests on nine compounds of Cu with an early transition metal, HSE06 was usually too wide, by 0.3 eV on average, and in two such oxides of Ag it was within 0.25."}, "notes": ["The change that spin–orbit coupling makes to the gap is from HSE06 made self-consistent with it.", "The remaining notes are on the crystal's structure and ground state.", "r²SCAN puts Cu's and Ag's filled d levels too high, so such a compound's gap is typically 0.6 to 1.1 eV too narrow, and can close."], "values": {"band_gap_eV": 0.39, "gap_type": "direct", "valence_top_at": "Γ", "conduction_bottom_at": "Γ", "least_direct_gap_eV": 0.39, "band_gap_with_spin_orbit_eV": 0.36, "least_direct_gap_with_spin_orbit_eV": 0.36}, "structure": {"cell": {"a": 14.226, "b": 3.876, "c": 7.382, "beta": 112.21}, "sites": [["Na", "4i", 0.1369, 0, 0.5651], ["Cu", "4i", 0.3168, 0, 0.0091], ["Zr", "2a", 0, 0, 0], ["Se", "4i", 0.2048, 0, 0.2066], ["Se", "4i", 0.4881, 0, 0.2492]], "relaxed_in": "r²SCAN", "starting_structure": "a calculated one, made by putting other elements into a structure from the Materials Project or the Crystallography Open Database and relaxing it with the learned potential PET-OMat"}, "ground_state": {"method": "r²SCAN", "program": "dft", "energy_above_hull_meV_per_atom": 9, "band_gap_eV": 0.0, "magnetic_order": "none"}, "run_times": {"this_property": ["HSE06 single point with band energies, 6 runs (9 atoms): from 13 s (60 k-points, bands at 6 k-points) to 47 s (80 k-points, bands at 5 k-points) on 16 vCPUs, summing to 3.2 min.", "HSE06 single point, 2 runs (9 atoms): 13 s (80 k-points) and 20 s (60 k-points) on 16 vCPUs.", "r²SCAN+SOC single point with band energies (9 atoms, 144 k-points, with a search for the band edges over many further k-points): 22 s on 16 vCPUs (Intel Xeon).", "HSE06+SOC single point with band energies, 3 runs (9 atoms, 60 k-points): from 90 s to 2.7 min (both of those: bands at 5 k-points) on 32 vCPUs, summing to 6.5 min.", "Together these used 4.6 vCPU-hours."]}}